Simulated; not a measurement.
{"material": "MgCu₂ on AlAs(001)", "family": "metallic compounds on III–V and II–VI semiconductors", "design": {"semiconductor": "AlAs", "face": "(001)", "contact": "MgCu2"}, "name": "MgCu₂ on AlAs(001)", "semiconductor": "AlAs", "semiconductor_face": "(001)", "contact": "MgCu2", "contact_structure": "relaxed from COD 1524810", "contact_space_group": "Fd-3m", "spin": "none, so any magnetic order is left out", "terminating_element": null, "segregated_element": null, "method": "Periodic cells of alternating semiconductor and contact, each with two interfaces and its own orientation of the contact, which takes the strain. The learned potential PET-MAD chose each cell's endings and arrangement. Our DFT code then relaxed all but the semiconductor's middle in r²SCAN (PAW, 480 eV). A barrier joins r²SCAN's Fermi level to the bulk's HSE06 band edges through the electrostatic potential in that middle, with spin–orbit coupling in the valence edge. It and the interface energy are means of the cell's two interfaces. The interface energy is against the bulk semiconductor and the strained contact, whose strain energy is the learned potential's, at the chemical potentials given, which are in the middle of any range that is left free, and against the pure element for any added atoms. That with no reservoir has each cell at the potentials that favour it least, of those that the two crystals allow. A relaxation has settled once its forces are under 0.12 eV/Å and the next step promises under 0.03 eV, or once they are under 0.35 eV/Å and two steps have gained under 0.03 eV.", "check_against_measurements": {"summary": "This method failed its comparison with measurements on such contacts. Against 47 published barriers of cleanly laid contacts on III–V crystals, nearly all pure metals and two on an antimony-covered face, it was 0.30 eV off (root mean square), and 0.19 eV too low on average. The difference between two contacts on one crystal was 0.22 eV off, which is worse than the 0.17 eV of predicting none, though the difference between two semiconductors under one metal did beat that. These compounds, the ordered alloys and interface energies are unchecked. So these values are this method's, and aren't known to be a real contact's.", "properties": {}}, "notes": ["arsenic's chemical potential is against its layers as r²SCAN relaxed them, which lie much further apart than in grey arsenic", "every interface is clean and at 0 K; the search lets the outer 3 to 4 Å of each crystal mix, which for a reactive metal can take up most or all of the contact, as that may be only 11 Å thick", "the search is short and can miss the lowest arrangement, and the barriers have no image lowering or band bending", "the k-mesh is shifted to leave out the zone's centre, so states at a band's very edge aren't sampled; a negative barrier means that the Fermi level lies in the band, and its size is rough", "VASP supplied the band edges' small steps from the k-mesh to the true extrema, and the spin–orbit shift"], "caution": "Some of these results are doubtful; see the notes after them.", "electron_barrier_eV": 0.67, "hole_barrier_eV": 1.33, "hse06_band_gap_eV": 1.99, "interface_energy_J_per_m2": 0.62, "interface_energy_with_no_reservoir_J_per_m2": 1.06, "values_are": "means over the cells", "cells_without_a_result": 0, "barrier_standard_error_eV": 0.12, "barrier_standard_error_is": "from these cells' scatter", "chemical_potentials_against_the_elements_eV": {"Al": -0.63, "As": -0.63, "Mg": -0.19, "Cu": -0.1}, "cells": [{"contact_face": "(110)", "contact_strains_percent": [-0.1, -5.8], "area_angstrom2": 96.7, "formula": "Al48As55Cu63Mg36", "electron_barrier_eV": 0.54, "hole_barrier_eV": 1.45, "interface_energy_J_per_m2": 0.66, "rough_electron_barriers_at_the_semiconductors_upper_and_lower_faces_from_the_field_in_its_middle_eV": [0.66, 0.43], "k_mesh": [4, 2, 1], "largest_force_eV_per_angstrom": 0.044, "relaxation_settled": true, "thickest_mixed_layer_angstrom": 1.2, "contact_atoms": 99, "contact_atoms_over_3.6_angstrom_from_the_semiconductors": 64, "structure_from_the_learned_potential": {"lattice_angstrom": [[8.028, 0.0, 0.0], [0.0, 12.041, 0.0], [-1.478, 0.032, 38.242]], "species": ["Mg", "Mg", "Mg", "Mg", "Mg", "Mg", "Cu", "Cu", "Cu", "Cu", "Cu", "Cu", "Cu", "Cu", "Cu", "Cu", "Cu", "Cu", "Cu", "Mg", "Mg", "Mg", "Mg", "Mg", "Cu", "Cu", "Cu", "Mg", "As", "As", "As", "As", "As", "As", "Al", "Al", "Al", "Al", "Al", "Al", "As", "As", "As", "As", "As", "As", "Al", "Al", "Al", "Al", "Al", "Al", "As", "As", "As", "As", "As", "As", "Al", "Al", "Al", "Al", "Al", "Al", "As", "As", "As", "As", "As", "As", "Al", "Al", "Al", "Al", "Al", "Al", "As", "As", "As", "As", "As", "As", "Al", "Al", "Al", "Al", "Al", "Al", "As", "As", "As", "As", "As", "As", "Al", "Al", "Al", "Al", "Al", "Al", "As", "As", "As", "As", "As", "As", "Al", "Al", "Al", "Al", "Al", "Al", "As", "As", "As", "As", "As", "As", "Al", "Al", "Al", "Al", "Al", "Al", "As", "As", "As", "As", "As", "As", "Cu", "Cu", "Cu", "Cu", "Cu", "Mg", "Mg", "Mg", "Mg", "Mg", "Mg", "As", "Cu", "Cu", "Cu", "Cu", "Cu", "Cu", "Cu", "Cu", "Cu", "Cu", "Cu", "Cu", "Mg", "Mg", "Mg", "Mg", "Mg", "Mg", "Cu", "Cu", "Cu", "Cu", "Cu", "Cu", "Cu", "Cu", "Cu", "Cu", "Cu", "Cu", "Mg", "Mg", "Mg", "Mg", "Mg", "Mg", "Cu", "Cu", "Cu", "Cu", "Cu", "Cu", "Cu", "Cu", "Cu", "Cu", "Cu", "Cu", "Mg", "Mg", "Mg", "Mg", "Mg", "Mg", "Cu", "Cu", "Cu", "Cu", "Cu", "Cu"], "cartesian_positions_angstrom": [[7.52, 3.509, -15.346], [7.433, 0.472, -15.348], [2.103, 11.483, -15.343], [2.203, 8.505, -15.341], [4.898, 7.489, -15.336], [4.843, 4.463, -15.34], [6.163, 9.993, -15.263], [7.534, 7.989, -15.248], [4.802, 12.006, -15.244], [3.42, 1.948, -15.231], [0.899, 6.011, -15.21], [2.168, 3.974, -15.21], [0.17, 10.048, -14.048], [5.5, 2.034, -14.033], [4.121, 9.954, -14.04], [3.045, 5.964, -13.979], [1.298, 1.961, -13.988], [6.867, 5.932, -13.968], [3.586, 3.556, -13.144], [3.288, 0.406, -12.956], [1.001, 7.602, -12.937], [1.084, 4.374, -12.805], [6.076, 11.632, -12.805], [6.212, 8.363, -12.796], [0.631, 0.023, -12.746], [3.618, 7.954, -12.743], [2.128, 10.034, -12.714], [6.073, 3.98, -12.304], [3.659, 5.83, -11.568], [0.235, 2.083, -11.548], [7.989, 10.028, -11.456], [4.213, 9.981, -11.447], [7.595, 6.071, -11.41], [4.346, 2.048, -11.355], [2.066, 10.044, -10.022], [2.173, 2.06, -10.008], [1.789, 5.984, -9.959], [5.657, 6.02, -9.911], [6.304, 1.985, -9.908], [6.086, 10.026, -9.824], [2.091, 0.014, -8.608], [1.944, 8.033, -8.597], [1.983, 4.01, -8.523], [6.017, 4.011, -8.524], [5.934, 8.001, -8.486], [6.118, 12.049, -8.482], [4.045, 0.009, -7.11], [8.002, 8.017, -7.106], [3.999, 4.004, -7.096], [0.111, 12.034, -7.094], [8.021, 4.022, -7.081], [3.925, 8.036, -7.08], [4.011, 2.002, -5.689], [4.008, 6.018, -5.694], [4.005, 10.047, -5.693], [8.033, 2.001, -5.691], [8.031, 6.026, -5.684], [8.035, 10.026, -5.697], [6.021, 10.034, -4.257], [6.021, 2.007, -4.257], [6.021, 6.021, -4.257], [2.007, 10.034, -4.257], [2.007, 2.007, -4.257], [2.007, 6.021, -4.257], [6.021, 0.0, -2.838], [6.021, 4.014, -2.838], [6.021, 8.028, -2.838], [2.007, 12.041, -2.838], [2.007, 4.014, -2.838], [2.007, 8.028, -2.838], [0.0, 8.028, -1.419], [0.0, 0.0, -1.419], [0.0, 4.014, -1.419], [4.014, 8.028, -1.419], [4.014, 0.0, -1.419], [4.014, 4.014, -1.419], [0.0, 10.034, 0.0], [0.0, 2.007, 0.0], [0.0, 6.021, 0.0], [4.014, 10.034, 0.0], [4.014, 2.007, 0.0], [4.014, 6.021, 0.0], [2.007, 6.021, 1.419], [2.007, 10.034, 1.419], [2.007, 2.007, 1.419], [6.021, 6.021, 1.419], [6.021, 10.034, 1.419], [6.021, 2.007, 1.419], [2.007, 8.028, 2.838], [2.007, 0.0, 2.838], [2.007, 4.014, 2.838], [6.021, 8.028, 2.838], [6.021, 0.0, 2.838], [6.021, 4.014, 2.838], [4.014, 4.014, 4.257], [4.014, 8.028, 4.257], [4.014, 0.0, 4.257], [8.028, 4.014, 4.257], [8.028, 8.028, 4.257], [8.028, 0.0, 4.257], [4.006, 6.016, 5.699], [4.021, 10.034, 5.686], [4.016, 2.02, 5.68], [8.019, 6.021, 5.686], [8.033, 10.039, 5.698], [8.026, 1.992, 5.68], [2.006, 2.01, 7.077], [6.022, 2.008, 7.089], [2.02, 10.042, 7.102], [1.991, 6.014, 7.103], [6.017, 6.013, 7.106], [6.022, 10.045, 7.107], [2.006, 8.028, 8.522], [2.013, 0.029, 8.525], [1.999, 3.986, 8.53], [6.14, 3.998, 8.532], [5.899, 0.016, 8.534], [6.022, 8.028, 8.545], [7.97, 0.056, 9.809], [4.07, 3.958, 9.807], [4.024, 7.996, 9.968], [8.019, 8.058, 9.974], [3.933, 11.928, 10.088], [0.074, 4.127, 10.09], [4.574, 5.855, 11.27], [7.464, 10.203, 11.279], [1.063, 6.167, 11.411], [2.962, 9.887, 11.412], [4.091, 2.033, 11.468], [7.962, 1.978, 11.473], [6.829, 5.954, 12.089], [5.211, 10.098, 12.11], [2.013, 2.006, 12.686], [0.486, 4.118, 12.793], [3.538, 11.942, 12.796], [6.079, 0.524, 12.883], [5.977, 3.481, 12.888], [3.13, 4.469, 12.972], [0.901, 11.577, 12.971], [0.634, 8.538, 12.999], [3.398, 7.508, 13.007], [6.03, 8.024, 13.285], [2.862, 10.005, 14.032], [1.174, 6.044, 14.038], [0.082, 2.053, 14.09], [3.942, 1.961, 14.091], [6.645, 10.13, 14.153], [5.421, 5.921, 14.159], [2.017, 8.025, 15.292], [6.024, 2.003, 15.322], [4.643, 3.98, 15.335], [3.297, 5.976, 15.334], [7.415, 0.03, 15.332], [0.742, 10.076, 15.327], [4.744, 11.571, 15.407], [7.313, 4.477, 15.415], [1.978, 3.487, 15.422], [2.048, 0.524, 15.42], [7.393, 7.529, 15.56], [4.67, 8.518, 15.558], [6.77, 10.08, 16.664], [1.315, 6.028, 16.6], [4.033, 2.009, 16.633], [2.723, 10.024, 16.595], [5.298, 5.968, 16.677], [-0.016, 2.005, 16.633], [4.718, 10.042, 17.898], [7.355, 6.012, 17.911], [2.003, 2.001, 17.901], [3.361, 12.04, 17.897], [6.034, 8.025, 17.917], [0.666, 4.013, 17.904], [6.026, 0.515, 17.916], [0.691, 8.556, 17.934], [3.318, 4.504, 17.909], [0.713, 11.545, 17.908], [3.351, 7.489, 17.935], [6.025, 3.494, 17.926], [2.696, 10.032, 19.153], [5.372, 6.015, 19.196], [-0.004, 2.01, 19.175], [6.71, 10.035, 19.176], [1.351, 6.015, 19.171], [4.001, 2.007, 19.168], [0.686, 10.036, 20.433], [3.377, 6.021, 20.444], [5.998, 1.994, 20.432], [7.359, 12.044, 20.432], [2.028, 8.024, 20.425], [4.688, 4.009, 20.442], [1.989, 0.509, 20.445], [4.694, 8.532, 20.418], [7.368, 4.523, 20.436], [4.691, 11.523, 20.41], [7.395, 7.511, 20.444], [2.016, 3.5, 20.43], [6.681, 10.018, 21.688], [1.385, 6.006, 21.722], [3.966, 1.996, 21.708], [2.702, 10.047, 21.685], [5.409, 6.013, 21.747], [-0.035, 2.027, 21.715]]}, "structure_relaxed_in_r2scan": {"lattice_angstrom": [[8.028, 0.0, 0.0], [0.0, 12.041, 0.0], [-1.466, 0.036, 38.254]], "species": ["Mg", "Mg", "Mg", "Mg", "Mg", "Mg", "Cu", "Cu", "Cu", "Cu", "Cu", "Cu", "Cu", "Cu", "Cu", "Cu", "Cu", "Cu", "Cu", "Mg", "Mg", "Mg", "Mg", "Mg", "Cu", "Cu", "Cu", "Mg", "As", "As", "As", "As", "As", "As", "Al", "Al", "Al", "Al", "Al", "Al", "As", "As", "As", "As", "As", "As", "Al", "Al", "Al", "Al", "Al", "Al", "As", "As", "As", "As", "As", "As", "Al", "Al", "Al", "Al", "Al", "Al", "As", "As", "As", "As", "As", "As", "Al", "Al", "Al", "Al", "Al", "Al", "As", "As", "As", "As", "As", "As", "Al", "Al", "Al", "Al", "Al", "Al", "As", "As", "As", "As", "As", "As", "Al", "Al", "Al", "Al", "Al", "Al", "As", "As", "As", "As", "As", "As", "Al", "Al", "Al", "Al", "Al", "Al", "As", "As", "As", "As", "As", "As", "Al", "Al", "Al", "Al", "Al", "Al", "As", "As", "As", "As", "As", "As", "Cu", "Cu", "Cu", "Cu", "Cu", "Mg", "Mg", "Mg", "Mg", "Mg", "Mg", "As", "Cu", "Cu", "Cu", "Cu", "Cu", "Cu", "Cu", "Cu", "Cu", "Cu", "Cu", "Cu", "Mg", "Mg", "Mg", "Mg", "Mg", "Mg", "Cu", "Cu", "Cu", "Cu", "Cu", "Cu", "Cu", "Cu", "Cu", "Cu", "Cu", "Cu", "Mg", "Mg", "Mg", "Mg", "Mg", "Mg", "Cu", "Cu", "Cu", "Cu", "Cu", "Cu", "Cu", "Cu", "Cu", "Cu", "Cu", "Cu", "Mg", "Mg", "Mg", "Mg", "Mg", "Mg", "Cu", "Cu", "Cu", "Cu", "Cu", "Cu"], "cartesian_positions_angstrom": [[7.517, 3.514, -15.363], [7.414, 0.476, -15.364], [2.09, 11.495, -15.359], [2.201, 8.5, -15.359], [4.897, 7.488, -15.355], [4.836, 4.45, -15.362], [6.157, 9.994, -15.284], [7.547, 7.993, -15.282], [4.77, 11.995, -15.277], [3.403, 1.947, -15.247], [0.902, 6.004, -15.2], [2.169, 3.977, -15.206], [0.144, 10.058, -14.041], [5.49, 2.03, -14.061], [4.122, 9.947, -14.034], [3.073, 5.949, -13.949], [1.282, 1.962, -13.991], [6.868, 5.938, -13.971], [3.59, 3.517, -13.157], [3.258, 0.415, -12.964], [1.006, 7.606, -12.955], [1.077, 4.382, -12.828], [6.048, 11.648, -12.846], [6.217, 8.356, -12.844], [0.59, 0.035, -12.737], [3.632, 7.956, -12.728], [2.115, 10.04, -12.702], [6.083, 3.973, -12.344], [3.685, 5.838, -11.543], [0.26, 2.096, -11.52], [8.001, 10.028, -11.456], [4.188, 9.983, -11.445], [7.606, 6.075, -11.402], [4.341, 2.036, -11.344], [2.061, 10.05, -10.01], [2.185, 2.072, -9.989], [1.798, 5.985, -9.97], [5.667, 6.018, -9.916], [6.31, 1.986, -9.922], [6.08, 10.023, -9.848], [2.088, 0.02, -8.584], [1.944, 8.032, -8.584], [1.987, 4.023, -8.497], [6.021, 4.008, -8.51], [5.94, 8.004, -8.489], [6.117, 12.046, -8.489], [4.054, 0.007, -7.114], [7.997, 8.017, -7.11], [4.007, 4.008, -7.095], [0.102, 12.033, -7.096], [8.018, 4.022, -7.078], [3.93, 8.035, -7.092], [4.012, 2.002, -5.678], [4.01, 6.022, -5.68], [4.008, 10.045, -5.683], [8.032, 2.001, -5.678], [8.031, 6.029, -5.671], [8.034, 10.024, -5.684], [6.021, 10.034, -4.257], [6.021, 2.007, -4.257], [6.021, 6.021, -4.257], [2.007, 10.034, -4.257], [2.007, 2.007, -4.257], [2.007, 6.021, -4.257], [6.021, 0.0, -2.838], [6.021, 4.014, -2.838], [6.021, 8.028, -2.838], [2.007, 12.041, -2.838], [2.007, 4.014, -2.838], [2.007, 8.028, -2.838], [0.0, 8.028, -1.419], [0.0, 0.0, -1.419], [0.0, 4.014, -1.419], [4.014, 8.028, -1.419], [4.014, 0.0, -1.419], [4.014, 4.014, -1.419], [0.0, 10.034, 0.0], [0.0, 2.007, 0.0], [0.0, 6.021, 0.0], [4.014, 10.034, 0.0], [4.014, 2.007, 0.0], [4.014, 6.021, 0.0], [2.007, 6.021, 1.419], [2.007, 10.034, 1.419], [2.007, 2.007, 1.419], [6.021, 6.021, 1.419], [6.021, 10.034, 1.419], [6.021, 2.007, 1.419], [2.007, 8.028, 2.838], [2.007, 0.0, 2.838], [2.007, 4.014, 2.838], [6.021, 8.028, 2.838], [6.021, 0.0, 2.838], [6.021, 4.014, 2.838], [4.014, 4.014, 4.257], [4.014, 8.028, 4.257], [4.014, 0.0, 4.257], [8.028, 4.014, 4.257], [8.028, 8.028, 4.257], [8.028, 0.0, 4.257], [4.002, 6.016, 5.689], [4.02, 10.033, 5.68], [4.011, 2.019, 5.668], [8.017, 6.022, 5.68], [8.033, 10.04, 5.687], [8.025, 1.995, 5.667], [2.003, 2.009, 7.084], [6.018, 2.006, 7.088], [2.016, 10.036, 7.114], [1.989, 6.018, 7.118], [6.01, 6.007, 7.115], [6.025, 10.05, 7.113], [1.995, 8.029, 8.542], [2.027, 0.024, 8.522], [1.971, 3.99, 8.53], [6.135, 3.988, 8.528], [5.897, 0.024, 8.529], [6.015, 8.03, 8.528], [7.978, 0.054, 9.813], [4.053, 3.96, 9.81], [4.03, 8.013, 9.989], [7.99, 8.031, 10.004], [3.946, 11.936, 10.114], [0.048, 4.127, 10.126], [4.608, 5.871, 11.233], [7.426, 10.187, 11.245], [1.124, 6.135, 11.4], [2.909, 9.921, 11.394], [4.09, 2.047, 11.469], [7.948, 1.965, 11.469], [6.869, 5.973, 12.069], [5.173, 10.072, 12.115], [2.003, 2.008, 12.658], [0.488, 4.119, 12.792], [3.53, 11.943, 12.784], [6.067, 0.524, 12.923], [5.983, 3.492, 12.93], [3.146, 4.472, 12.978], [0.883, 11.581, 12.968], [0.637, 8.537, 12.992], [3.403, 7.508, 12.998], [6.036, 8.017, 13.26], [2.86, 10.0, 14.014], [1.184, 6.051, 14.027], [0.072, 2.053, 14.087], [3.938, 1.966, 14.079], [6.645, 10.124, 14.149], [5.433, 5.918, 14.155], [2.02, 8.028, 15.301], [6.015, 1.999, 15.322], [4.65, 3.989, 15.36], [3.308, 5.981, 15.334], [7.408, 0.019, 15.353], [0.743, 10.074, 15.329], [4.732, 11.571, 15.414], [7.325, 4.472, 15.427], [1.984, 3.491, 15.422], [2.037, 0.524, 15.414], [7.403, 7.544, 15.563], [4.67, 8.504, 15.56], [6.754, 10.076, 16.66], [1.318, 6.026, 16.592], [4.024, 2.021, 16.624], [2.733, 10.021, 16.587], [5.32, 5.971, 16.671], [-0.028, 1.994, 16.631], [4.72, 10.044, 17.911], [7.365, 6.013, 17.918], [1.992, 1.996, 17.894], [3.36, 12.046, 17.899], [6.039, 8.023, 17.924], [0.664, 4.007, 17.91], [6.021, 0.509, 17.915], [0.693, 8.543, 17.952], [3.318, 4.506, 17.916], [0.715, 11.543, 17.908], [3.357, 7.504, 17.949], [6.023, 3.501, 17.928], [2.695, 10.034, 19.149], [5.375, 6.014, 19.196], [-0.008, 2.015, 19.181], [6.718, 10.034, 19.184], [1.356, 6.003, 19.175], [3.993, 2.019, 19.153], [0.691, 10.041, 20.444], [3.382, 6.026, 20.447], [5.99, 1.994, 20.426], [7.362, 12.047, 20.428], [2.027, 8.024, 20.41], [4.686, 4.01, 20.435], [1.988, 0.505, 20.445], [4.698, 8.53, 20.42], [7.371, 4.525, 20.434], [4.69, 11.529, 20.406], [7.398, 7.521, 20.446], [2.014, 3.512, 20.426], [6.69, 10.01, 21.698], [1.387, 6.013, 21.73], [3.969, 1.99, 21.698], [2.707, 10.045, 21.688], [5.415, 6.02, 21.752], [-0.039, 2.034, 21.712]]}}, {"contact_face": "(111)", "contact_strains_percent": [-2.1, -5.8], "area_angstrom2": 96.7, "formula": "Al48As54Cu65Mg40", "electron_barrier_eV": 0.79, "hole_barrier_eV": 1.2, "interface_energy_J_per_m2": 0.59, "rough_electron_barriers_at_the_semiconductors_upper_and_lower_faces_from_the_field_in_its_middle_eV": [0.89, 0.69], "k_mesh": [4, 2, 1], "largest_force_eV_per_angstrom": 0.03, "relaxation_settled": true, "thickest_mixed_layer_angstrom": 0.0, "contact_atoms": 105, "contact_atoms_over_3.6_angstrom_from_the_semiconductors": 75, "structure_from_the_learned_potential": {"lattice_angstrom": [[-8.028, 0.0, 0.0], [-4.014, -12.041, 0.0], [1.158, -2.851, 39.204]], "species": ["Cu", "Cu", "Cu", "Cu", "Cu", "Cu", "Cu", "Cu", "Cu", "Cu", "Cu", "Cu", "Cu", "Cu", "Cu", "Mg", "Mg", "Mg", "Mg", "Mg", "Cu", "Cu", "Cu", "Cu", "Cu", "Mg", "Mg", "Mg", "Mg", "Mg", "As", "As", "As", "As", "As", "As", "Al", "Al", "Al", "Al", "Al", "Al", "As", "As", "As", "As", "As", "As", "Al", "Al", "Al", "Al", "Al", "Al", "As", "As", "As", "As", "As", "As", "Al", "Al", "Al", "Al", "Al", "Al", "As", "As", "As", "As", "As", "As", "Al", "Al", "Al", "Al", "Al", "Al", "As", "As", "As", "As", "As", "As", "Al", "Al", "Al", "Al", "Al", "Al", "As", "As", "As", "As", "As", "As", "Al", "Al", "Al", "Al", "Al", "Al", "As", "As", "As", "As", "As", "As", "Al", "Al", "Al", "Al", "Al", "Al", "As", "As", "As", "As", "As", "As", "Al", "Al", "Al", "Al", "Al", "Al", "As", "As", "As", "As", "As", "As", "Mg", "Mg", "Mg", "Mg", "Mg", "Cu", "Cu", "Cu", "Cu", "Cu", "Mg", "Mg", "Mg", "Mg", "Mg", "Cu", "Cu", "Cu", "Cu", "Cu", "Cu", "Cu", "Cu", "Cu", "Cu", "Cu", "Cu", "Cu", "Cu", "Cu", "Mg", "Mg", "Mg", "Mg", "Mg", "Cu", "Cu", "Cu", "Cu", "Cu", "Mg", "Mg", "Mg", "Mg", "Mg", "Cu", "Cu", "Cu", "Cu", "Cu", "Cu", "Cu", "Cu", "Cu", "Cu", "Cu", "Cu", "Cu", "Cu", "Cu", "Mg", "Mg", "Mg", "Mg", "Mg", "Cu", "Cu", "Cu", "Cu", "Cu", "Mg", "Mg", "Mg", "Mg", "Mg"], "cartesian_positions_angstrom": [[-3.249, -5.908, -15.564], [-5.255, -2.279, -15.544], [-11.27, -10.724, -15.521], [-5.257, -9.532, -15.544], [-5.25, -7.129, -15.534], [-3.242, -1.089, -15.504], [-7.258, -3.507, -15.496], [-5.252, -4.687, -15.511], [-7.255, -8.311, -15.462], [-5.246, -11.948, -15.416], [-1.245, -2.313, -15.412], [-9.265, -11.917, -15.401], [-9.269, -9.5, -15.386], [-9.276, -7.129, -15.398], [-9.278, -4.69, -15.399], [-7.229, -5.918, -14.156], [-7.224, -10.627, -14.036], [-3.302, -8.354, -14.047], [-7.211, -1.22, -14.011], [-3.332, -3.451, -14.019], [-4.584, -5.922, -13.555], [-4.564, -10.724, -13.477], [-4.546, -1.065, -13.441], [-8.511, -3.587, -13.306], [-8.496, -8.219, -13.224], [-1.998, -5.895, -13.106], [-9.964, -10.814, -12.972], [-1.906, -0.979, -12.924], [-5.876, -8.105, -12.475], [-5.91, -3.891, -12.38], [-7.96, -6.084, -11.522], [-7.954, -9.927, -11.486], [-7.952, -2.063, -11.477], [-3.986, -2.16, -11.45], [-4.007, -9.852, -11.403], [-4.145, -6.066, -11.318], [-1.951, -2.117, -9.991], [-10.023, -6.044, -9.99], [-9.978, -9.923, -9.984], [-5.975, -1.914, -9.963], [-5.997, -10.098, -9.942], [-6.089, -6.036, -9.82], [-2.0, -0.076, -8.576], [-10.02, -11.961, -8.572], [-1.997, -4.064, -8.538], [-6.047, -3.957, -8.529], [-10.024, -7.993, -8.511], [-6.047, -8.082, -8.493], [-12.036, -12.033, -7.126], [-4.004, -0.008, -7.118], [-4.022, -4.02, -7.11], [-4.02, -8.025, -7.09], [-8.034, -4.003, -7.079], [-8.035, -8.034, -7.058], [-8.025, -6.015, -5.678], [-8.028, -1.989, -5.692], [-4.016, -6.018, -5.689], [-4.014, -2.011, -5.7], [-8.028, -10.055, -5.684], [-4.013, -10.038, -5.695], [-6.021, -10.034, -4.257], [-6.021, -6.021, -4.257], [-10.034, -10.034, -4.257], [-2.007, -6.021, -4.257], [-2.007, -2.007, -4.257], [-6.021, -2.007, -4.257], [-6.021, -8.028, -2.838], [-6.021, -4.014, -2.838], [-10.034, -8.028, -2.838], [-2.007, -4.014, -2.838], [-2.007, 0.0, -2.838], [-6.021, 0.0, -2.838], [-4.014, -12.041, -1.419], [-4.014, -8.028, -1.419], [-8.028, -12.041, -1.419], [-8.028, -8.028, -1.419], [-8.028, -4.014, -1.419], [-4.014, -4.014, -1.419], [-4.014, -10.034, 0.0], [-4.014, -6.021, 0.0], [-8.028, -10.034, 0.0], [-8.028, -6.021, 0.0], [-8.028, -2.007, 0.0], [-4.014, -2.007, 0.0], [-6.021, -2.007, 1.419], [-10.034, -10.034, 1.419], [-2.007, -2.007, 1.419], [-6.021, -10.034, 1.419], [-6.021, -6.021, 1.419], [-2.007, -6.021, 1.419], [-10.034, -12.041, 2.838], [-10.034, -8.028, 2.838], [-6.021, -12.041, 2.838], [-6.021, -8.028, 2.838], [-6.021, -4.014, 2.838], [-2.007, -4.014, 2.838], [-4.014, -4.014, 4.257], [-8.028, -12.041, 4.257], [-8.028, -4.014, 4.257], [-4.014, -12.041, 4.257], [-4.014, -8.028, 4.257], [-8.028, -8.028, 4.257], [-4.019, -1.999, 5.679], [-8.022, -10.031, 5.695], [-8.025, -2.001, 5.684], [-4.008, -10.04, 5.694], [-4.021, -6.027, 5.677], [-8.027, -6.027, 5.683], [-10.041, -6.041, 7.078], [-2.011, -1.985, 7.082], [-6.021, -6.034, 7.098], [-6.019, -1.99, 7.1], [-6.014, -10.042, 7.113], [-10.028, -10.031, 7.114], [-2.034, -4.014, 8.468], [-6.02, -4.011, 8.493], [-5.991, -8.04, 8.546], [-10.041, -8.021, 8.554], [-9.999, -12.03, 8.557], [-2.003, -0.008, 8.562], [-8.071, -4.01, 9.85], [-4.0, -4.016, 9.909], [-8.015, -8.027, 9.932], [-12.02, -12.034, 9.951], [-3.998, -7.986, 10.013], [-3.988, -0.034, 10.02], [-7.987, -5.982, 11.293], [-7.995, -2.046, 11.313], [-8.085, -10.031, 11.436], [-4.087, -10.018, 11.454], [-4.172, -5.931, 11.465], [-4.153, -2.105, 11.468], [-6.084, -3.97, 12.411], [-6.061, -8.766, 12.778], [-10.069, -11.166, 12.821], [-10.042, -6.328, 12.871], [-2.015, -1.557, 12.874], [-3.375, -3.928, 13.3], [-3.35, -8.818, 13.417], [-7.364, -11.124, 13.436], [-7.369, -1.576, 13.481], [-7.373, -6.324, 13.481], [-4.743, -1.575, 14.051], [-4.743, -6.326, 14.054], [-4.706, -11.155, 14.067], [-8.713, -8.779, 14.072], [-8.658, -3.942, 14.096], [-2.683, -7.548, 15.368], [-2.685, -0.349, 15.375], [-4.699, -3.948, 15.434], [-2.681, -5.139, 15.388], [-6.698, -0.318, 15.419], [-2.682, -2.756, 15.416], [-6.7, -7.576, 15.425], [-4.692, -8.759, 15.479], [-8.704, -11.175, 15.494], [-6.699, -5.147, 15.52], [-10.708, -9.958, 15.523], [-6.698, -2.743, 15.534], [-6.694, -9.977, 15.526], [-0.675, -1.54, 15.53], [-8.702, -6.353, 15.53], [-4.7, -11.176, 17.033], [-8.713, -8.76, 17.039], [-4.696, -6.354, 17.009], [-8.72, -3.947, 17.056], [-4.696, -1.538, 17.017], [-6.036, -3.946, 17.555], [-2.065, -1.532, 17.517], [-10.065, -11.198, 17.545], [-6.053, -8.736, 17.534], [-10.091, -6.356, 17.511], [-7.391, -1.539, 18.086], [-7.396, -11.176, 18.078], [-3.381, -8.76, 18.07], [-7.392, -6.354, 18.081], [-3.386, -3.946, 18.071], [-7.399, -3.945, 19.615], [-3.388, -1.538, 19.603], [-11.416, -11.172, 19.596], [-7.4, -8.76, 19.601], [-3.389, -6.352, 19.584], [-5.394, -5.147, 19.604], [-1.382, -2.743, 19.591], [-5.393, -0.334, 19.624], [-5.396, -9.966, 19.576], [-9.408, -7.557, 19.592], [-5.393, -2.737, 19.615], [-1.384, -0.336, 19.586], [-9.407, -9.966, 19.601], [-5.395, -7.555, 19.591], [-9.409, -5.15, 19.598], [-7.414, -1.541, 21.124], [-7.409, -11.174, 21.127], [-3.393, -8.761, 21.105], [-7.411, -6.349, 21.126], [-3.397, -3.942, 21.121], [-4.747, -6.358, 21.642], [-8.745, -3.942, 21.678], [-4.716, -1.538, 21.69], [-4.761, -11.169, 21.638], [-8.727, -8.757, 21.677], [-6.099, -3.939, 22.196], [-2.085, -1.543, 22.191], [-10.1, -11.171, 22.164], [-6.099, -8.763, 22.139], [-10.1, -6.352, 22.173]]}, "structure_relaxed_in_r2scan": {"lattice_angstrom": [[-8.028, 0.0, 0.0], [-4.014, -12.041, 0.0], [1.112, -2.854, 39.281]], "species": ["Cu", "Cu", "Cu", "Cu", "Cu", "Cu", "Cu", "Cu", "Cu", "Cu", "Cu", "Cu", "Cu", "Cu", "Cu", "Mg", "Mg", "Mg", "Mg", "Mg", "Cu", "Cu", "Cu", "Cu", "Cu", "Mg", "Mg", "Mg", "Mg", "Mg", "As", "As", "As", "As", "As", "As", "Al", "Al", "Al", "Al", "Al", "Al", "As", "As", "As", "As", "As", "As", "Al", "Al", "Al", "Al", "Al", "Al", "As", "As", "As", "As", "As", "As", "Al", "Al", "Al", "Al", "Al", "Al", "As", "As", "As", "As", "As", "As", "Al", "Al", "Al", "Al", "Al", "Al", "As", "As", "As", "As", "As", "As", "Al", "Al", "Al", "Al", "Al", "Al", "As", "As", "As", "As", "As", "As", "Al", "Al", "Al", "Al", "Al", "Al", "As", "As", "As", "As", "As", "As", "Al", "Al", "Al", "Al", "Al", "Al", "As", "As", "As", "As", "As", "As", "Al", "Al", "Al", "Al", "Al", "Al", "As", "As", "As", "As", "As", "As", "Mg", "Mg", "Mg", "Mg", "Mg", "Cu", "Cu", "Cu", "Cu", "Cu", "Mg", "Mg", "Mg", "Mg", "Mg", "Cu", "Cu", "Cu", "Cu", "Cu", "Cu", "Cu", "Cu", "Cu", "Cu", "Cu", "Cu", "Cu", "Cu", "Cu", "Mg", "Mg", "Mg", "Mg", "Mg", "Cu", "Cu", "Cu", "Cu", "Cu", "Mg", "Mg", "Mg", "Mg", "Mg", "Cu", "Cu", "Cu", "Cu", "Cu", "Cu", "Cu", "Cu", "Cu", "Cu", "Cu", "Cu", "Cu", "Cu", "Cu", "Mg", "Mg", "Mg", "Mg", "Mg", "Cu", "Cu", "Cu", "Cu", "Cu", "Mg", "Mg", "Mg", "Mg", "Mg"], "cartesian_positions_angstrom": [[-3.229, -5.9, -15.594], [-5.235, -2.27, -15.553], [-11.25, -10.72, -15.548], [-5.238, -9.521, -15.552], [-5.232, -7.12, -15.546], [-3.221, -1.071, -15.528], [-7.236, -3.501, -15.502], [-5.235, -4.682, -15.521], [-7.234, -8.3, -15.486], [-5.226, -11.937, -15.444], [-1.228, -2.3, -15.424], [-9.249, -11.915, -15.42], [-9.25, -9.492, -15.41], [-9.254, -7.124, -15.414], [-9.258, -4.681, -15.434], [-7.213, -5.916, -14.142], [-7.213, -10.609, -14.03], [-3.272, -8.354, -14.037], [-7.194, -1.222, -13.993], [-3.309, -3.439, -14.006], [-4.554, -5.919, -13.563], [-4.531, -10.727, -13.489], [-4.514, -1.04, -13.441], [-8.491, -3.589, -13.315], [-8.471, -8.216, -13.224], [-1.983, -5.884, -13.107], [-9.95, -10.815, -12.973], [-1.895, -0.953, -12.912], [-5.854, -8.103, -12.476], [-5.9, -3.89, -12.389], [-7.969, -6.074, -11.501], [-7.96, -9.936, -11.469], [-7.981, -2.074, -11.462], [-4.016, -2.141, -11.429], [-4.029, -9.872, -11.388], [-4.166, -6.054, -11.304], [-1.976, -2.121, -9.989], [-10.032, -6.042, -9.984], [-9.99, -9.931, -9.984], [-5.999, -1.92, -9.958], [-6.009, -10.095, -9.934], [-6.101, -6.036, -9.82], [-2.01, -0.078, -8.563], [-10.032, -11.965, -8.558], [-2.01, -4.064, -8.525], [-6.057, -3.958, -8.511], [-10.034, -7.997, -8.506], [-6.053, -8.081, -8.476], [-12.045, -12.036, -7.129], [-4.012, -0.01, -7.124], [-4.031, -4.021, -7.11], [-4.025, -8.027, -7.091], [-8.044, -4.005, -7.081], [-8.044, -8.036, -7.063], [-8.028, -6.016, -5.669], [-8.03, -1.99, -5.682], [-4.018, -6.019, -5.679], [-4.016, -2.01, -5.69], [-8.03, -10.056, -5.676], [-4.015, -10.041, -5.685], [-6.021, -10.034, -4.257], [-6.021, -6.021, -4.257], [-10.034, -10.034, -4.257], [-2.007, -6.021, -4.257], [-2.007, -2.007, -4.257], [-6.021, -2.007, -4.257], [-6.021, -8.028, -2.838], [-6.021, -4.014, -2.838], [-10.034, -8.028, -2.838], [-2.007, -4.014, -2.838], [-2.007, 0.0, -2.838], [-6.021, 0.0, -2.838], [-4.014, -12.041, -1.419], [-4.014, -8.028, -1.419], [-8.028, -12.041, -1.419], [-8.028, -8.028, -1.419], [-8.028, -4.014, -1.419], [-4.014, -4.014, -1.419], [-4.014, -10.034, 0.0], [-4.014, -6.021, 0.0], [-8.028, -10.034, 0.0], [-8.028, -6.021, 0.0], [-8.028, -2.007, 0.0], [-4.014, -2.007, 0.0], [-6.021, -2.007, 1.419], [-10.034, -10.034, 1.419], [-2.007, -2.007, 1.419], [-6.021, -10.034, 1.419], [-6.021, -6.021, 1.419], [-2.007, -6.021, 1.419], [-10.034, -12.041, 2.838], [-10.034, -8.028, 2.838], [-6.021, -12.041, 2.838], [-6.021, -8.028, 2.838], [-6.021, -4.014, 2.838], [-2.007, -4.014, 2.838], [-4.014, -4.014, 4.257], [-8.028, -12.041, 4.257], [-8.028, -4.014, 4.257], [-4.014, -12.041, 4.257], [-4.014, -8.028, 4.257], [-8.028, -8.028, 4.257], [-4.016, -1.998, 5.668], [-8.021, -10.03, 5.685], [-8.025, -2.001, 5.671], [-4.007, -10.039, 5.683], [-4.018, -6.027, 5.666], [-8.026, -6.025, 5.671], [-10.039, -6.036, 7.08], [-2.007, -1.981, 7.082], [-6.02, -6.031, 7.094], [-6.019, -1.989, 7.093], [-6.012, -10.035, 7.113], [-10.028, -10.03, 7.113], [-2.029, -4.009, 8.453], [-6.016, -4.008, 8.472], [-5.988, -8.031, 8.532], [-10.036, -8.018, 8.536], [-9.999, -12.031, 8.537], [-1.995, -0.001, 8.544], [-8.062, -4.008, 9.846], [-3.997, -4.004, 9.902], [-8.012, -8.031, 9.931], [-12.014, -12.025, 9.949], [-3.99, -7.974, 10.002], [-3.984, -0.034, 10.0], [-7.996, -5.984, 11.268], [-7.998, -2.038, 11.286], [-8.081, -10.042, 11.404], [-4.072, -9.995, 11.429], [-4.168, -5.909, 11.436], [-4.151, -2.097, 11.438], [-6.083, -3.975, 12.407], [-6.055, -8.766, 12.753], [-10.06, -11.187, 12.785], [-10.042, -6.358, 12.848], [-2.012, -1.55, 12.849], [-3.372, -3.944, 13.288], [-3.331, -8.828, 13.424], [-7.347, -11.121, 13.423], [-7.359, -1.59, 13.463], [-7.363, -6.323, 13.458], [-4.73, -1.587, 14.026], [-4.731, -6.326, 14.027], [-4.696, -11.156, 14.035], [-8.702, -8.783, 14.043], [-8.646, -3.946, 14.065], [-2.677, -7.554, 15.376], [-2.678, -0.355, 15.358], [-4.694, -3.957, 15.445], [-2.671, -5.146, 15.384], [-6.69, -0.324, 15.4], [-2.674, -2.765, 15.412], [-6.692, -7.583, 15.402], [-4.69, -8.765, 15.478], [-8.7, -11.19, 15.494], [-6.688, -5.156, 15.509], [-10.701, -9.971, 15.531], [-6.691, -2.753, 15.526], [-6.688, -9.984, 15.528], [-0.67, -1.546, 15.524], [-8.695, -6.365, 15.532], [-4.698, -11.18, 17.03], [-8.708, -8.765, 17.04], [-4.696, -6.357, 17.004], [-8.714, -3.953, 17.055], [-4.694, -1.547, 17.011], [-6.045, -3.952, 17.572], [-2.067, -1.528, 17.519], [-10.065, -11.205, 17.567], [-6.062, -8.734, 17.544], [-10.089, -6.355, 17.527], [-7.392, -1.541, 18.084], [-7.399, -11.175, 18.083], [-3.387, -8.76, 18.068], [-7.391, -6.35, 18.09], [-3.391, -3.946, 18.076], [-7.403, -3.945, 19.654], [-3.392, -1.54, 19.628], [-11.421, -11.174, 19.624], [-7.403, -8.76, 19.638], [-3.394, -6.353, 19.614], [-5.399, -5.151, 19.627], [-1.384, -2.74, 19.598], [-5.397, -0.34, 19.652], [-5.396, -9.965, 19.583], [-9.41, -7.558, 19.617], [-5.398, -2.739, 19.623], [-1.384, -0.339, 19.605], [-9.409, -9.967, 19.618], [-5.396, -7.556, 19.61], [-9.413, -5.15, 19.617], [-7.417, -1.542, 21.167], [-7.416, -11.174, 21.166], [-3.403, -8.761, 21.145], [-7.413, -6.35, 21.173], [-3.408, -3.941, 21.159], [-4.757, -6.358, 21.689], [-8.762, -3.937, 21.711], [-4.73, -1.548, 21.731], [-4.769, -11.164, 21.673], [-8.741, -8.762, 21.717], [-6.112, -3.939, 22.249], [-2.101, -1.533, 22.244], [-10.113, -11.169, 22.213], [-6.11, -8.759, 22.199], [-10.117, -6.345, 22.225]]}}], "notes_on_the_results": {"notes": ["in cells 1 and 2 the two interfaces together are rich in the semiconductor's anions, as the search could choose among a face's endings and add atoms; a real contact with fewer to draw on could have another barrier", "the search could add or remove atoms at the chemical potentials given, as if from a reservoir, and the interface energy includes what that gained; had the two crystals been their only source, with pure elements left over, the same cells would give 1.06 J/m², or less if those elements reacted in turn"]}, "run_times": ["structure search with the learned potential PET-MAD, 2 runs (202 to 207 atoms): 729 to 795 s each on 16 vCPUs (AMD EPYC, Intel Xeon).", "r²SCAN relaxation in our DFT code, 2 runs (202 to 207 atoms): 315 to 341 s each on 16 vCPUs (AMD EPYC, Intel Xeon).", "r²SCAN single point in our DFT code (202 atoms): 554 s on 60 vCPUs (AMD EPYC).", "r²SCAN single point in our DFT code (207 atoms): 456 s on 60 vCPUs (Intel Xeon)."]}